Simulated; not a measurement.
{"formula": "Na3PS4", "space_group": "P-42_1c", "property": "the electronic and static permittivities, Born charges and optical vibrations at Γ", "method": {"name": "the dielectric response, starting from the crystal as relaxed in PBE", "program": "our DFT code", "run_in": "PBE", "as_run": ["Our DFT code calculated the response to a field and the vibrations at Γ by perturbation theory in PBE, for the relaxed crystal."], "by_quantity": ["birefringence: PBE, of the electrons alone, at long wavelengths; in size", "refractive index: PBE, of the electrons alone, at long wavelengths"], "in_general": "Perturbation theory gives the electronic permittivity and, except in most magnets, the Born charges. Where it can't take the ground state's functional, another stands in. Harmonic vibrations give the ions' part. Against measurements, r²SCAN's electronic permittivity was typically 5% off (HSE06's 2%), at worst 31% high or 66% low, and the top frequency 3%. Across 120 crystals, r²SCAN's static permittivity was typically 4% off below 20, and 21% above. Our DFT code gives the electrons' response and force constants. A repeat uses VASP. Our own scripts take slopes where runs give only forces or Berry phases, impose symmetry and sum rules, find the modes, and apply Gonze and Lee's formulas."}, "notes": ["Our DFT code calculated the response to a field and the vibrations at Γ by perturbation theory in PBE, for the relaxed crystal."], "structure": {"cell": {"a": 7.017, "c": 7.163}, "sites": [["Na", "2a", 0, 0, 0], ["Na", "4d", 0, 0.5, 0.0842], ["P", "2b", 0, 0, 0.5], ["S", "8e", 0.1511, 0.1895, 0.3348]], "relaxed_in": "PBE", "starting_structure": "a measured one from the Crystallography Open Database"}, "values": {"electronic_permittivity": 4.09, "static_permittivity": 11.2, "refractive_index": 2.022, "birefringence": 0.01, "lowest_optical_vibration_at_Γ_in_cm⁻¹": 23, "highest_vibration_at_Γ_without_the_longitudinal_shift_in_cm⁻¹": 540, "highest_vibration_at_Γ_with_the_longitudinal_shift_in_cm⁻¹": 541}, "notes_on_the_results": {"notes": ["Electronic permittivity ε∞, with the ions held: 4.10 in the plane of a and b and 4.06 along c, with a mean of 4.09. Well below the gap and above the vibrations, the mean gives a refractive index of 2.022, and the birefringence is 0.010, with the lower index for a field along c.", "Born charges in e, as means over directions: Na1 +1.25 (principal values +1.12, +1.12 and +1.52), Na2 +1.19 (principal values +1.06, +1.09 and +1.43), P +2.70, S −1.58 (principal values −2.26, −1.26 and −1.23).", "Static permittivity, with the ions free and the cell held: 11.6 in the plane of a and b and 10.6 along c, with a mean of 11.2. Of the 7.16 that the ions add to the mean, 2.28 comes from the vibration at 68 cm⁻¹ (kinetic energy 73% Na and 22% S), 1.28 from that at 80 cm⁻¹ (83% Na and 13% S) and 0.85 from that at 88 cm⁻¹ (57% S, 32% Na and 11% P). The lowest vibration that adds 0.1 or more is at 23 cm⁻¹ (66% Na and 32% S), and adds 0.12. The polar vibrations' mean frequency, weighted by what each adds and taken over inverse squares, is 80 cm⁻¹.", "Optical vibrations at Γ, without the longitudinal shift, run from 23 to 540 cm⁻¹, and number 45. The lowest one's kinetic energy is 66% Na and 32% S, and the highest one's 65% P and 33% S. With the field that a long polar wave brings, the highest frequency in any direction is 541 cm⁻¹."]}, "run_times": {"this_calculation": ["Our DFT code, PBE DFPT Γ-point phonons, permittivity and Born charges with their ground state (16 atoms, 48 k-points, 4×4×4 k-mesh for the field's response in a reduced basis, 576-point k-mesh for the sum of the electric susceptibility): 3.3 min on 16 vCPUs (Intel Xeon)."]}}